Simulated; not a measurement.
{"formula": "Li2MnVF6", "space_group": "R3", "property": "effective masses", "method": {"name": "r²SCAN+U without spin–orbit coupling or phonons, as the bare bands' conductivity masses, averaged over each edge's carriers at 300 K", "program": "The DFT code and BoltzTraP2 26.3.1"}, "notes": ["A carrier's mass is the harmonic mean over directions.", "The distance to the next band is the least at one k-point, among the states within 0.1 eV of the edge.", "A density-of-states mass is that of one band with both spins which would hold as many carriers.", "The moments are held in their order, which a real crystal may have lost at 300 K. Another order, even of nearly the same energy, can halve or double a heavy mass.", "Values are capped at 50 mₑ. A heavier mass is only rough, and the interpolation's noise can make it far too light.", "These masses can depend strongly on the U, and with the same U two codes differed by a quarter in one of our tests. Real carriers in such a crystal may hop as small polarons, which are left out.", "Coordinates of k are in the reciprocal axes of the conventional cell.", "The remaining notes are on the crystal's structure and ground state.", "In our tests on five chlorides and bromides, the gap in r²SCAN with a U was up to 1.5 eV too narrow. We have tested no fluoride, whose gap may be several eV too narrow.", "r²SCAN+U can choose the wrong magnetic order, or give one to a crystal that really has none."], "caution": "Some of these results are doubtful; see the notes after them.", "structure": {"cell": {"a": 5.191, "c": 14.132}, "sites": [["Li", "3a", 0, 0, 0], ["Li", "3a", 0, 0, 0.4919], ["Mn", "3a", 0, 0, 0.2072], ["V", "3a", 0, 0, 0.7015], ["F", "9b", 0.011, 0.316, 0.1063], ["F", "9b", 0.0161, 0.6989, 0.6079]], "relaxed_in": "r²SCAN+U (U = 1.7 eV on Mn and 1 eV on V)", "starting_structure": "a calculated one from the Alexandria database"}, "values": {"electron_mass_mₑ": 0.62, "electron_masses_by_direction_mₑ": {"in the ab plane": 0.62, "along c": 0.61}, "electron_density_of_states_mass_mₑ": 0.39, "effective_density_of_conduction_states_at_300_K_per_cm3": 6.1e+18, "conduction_bottom_at": "Γ", "distance_to_the_next_conduction_band_of_its_spin_eV": 2.36, "distance_to_the_conduction_bottom_of_the_other_spin_eV": 0.28, "hole_mass_mₑ": "over 50", "hole_masses_by_direction_mₑ": {"in the ab plane": "over 50", "along c": "over 50"}, "hole_density_of_states_mass_mₑ": 45, "effective_density_of_valence_states_at_300_K_per_cm3": 7.5e+21, "valence_top_at": "zone-boundary point k = (0, 0, 1.5)", "distance_to_the_next_valence_band_of_its_spin_eV": 0.0, "distance_to_the_valence_top_of_the_other_spin_eV": 2.16}, "ground_state": {"method": "r²SCAN+U", "program": "dft", "energy_above_hull_meV_per_atom": 23, "magnetic_order": "ferrimagnetic"}, "notes_on_the_results": {"notes": ["Holes, whose edge lies at the zone-boundary point k = (0, 0, 1.5): 70 mₑ in the ab plane and 170 along c, with a harmonic mean of 88. Their density-of-states mass, that of one band with both spins which would hold as many carriers as all their valleys do, is 44.6 mₑ. Three bands of one spin meet at the edge, to within 5 meV. The other spin's edge lies about 2.16 eV lower."], "on_the_method": {"known_error": "We have no test on magnets or on bands as narrow as its holes', whose masses depend strongly on the functional and the U, and whose real carriers often hop as small polarons."}}, "run_times": {"this_property": ["r²SCAN+U single point with band energies, 5 runs (10 atoms, 432 k-points, spin-polarised): from 15 s (bands at 102 k-points) to 26 s (bands at 320 k-points) on 16 vCPUs (Intel Xeon), summing to 92 s.", "BoltzTraP2, band interpolation and Boltzmann transport (10 atoms, 5 bands, 234 irreducible k-points): 9 s on 4 vCPUs (AMD EPYC).", "Together these used 25 vCPU-minutes."]}}